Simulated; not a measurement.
{"formula": "Ba2Zr7O16", "space_group": "R-3", "property": "Bader charges", "method": {"name": "r²SCAN, with Bader's analysis of the density", "program": "our DFT code", "known_error": "In our tests on over 100 crystals, our DFT code's and VASP's mean charges of an element differed by 0.01 e in the median, and by about 0.3 e at most, in perchlorates, where our DFT code's match a calculation with all the electrons."}, "notes": ["A Bader charge is not an oxidation state: in a salt it's usually smaller, and in an alloy it also counts how the atoms share the space.", "Our own script averages the atoms' charges, and gives any maximum of the density on a bond between two like atoms of a non-metal or metalloid to those atoms.", "The remaining notes are on the crystal's structure and ground state.", "The gap in r²SCAN is typically 20 to 30% too narrow, by our tests."], "values": {"mean_charges_e": {"Ba": 1.57, "Zr": 2.68, "O": -1.37}, "mean_basin_volumes_Å3": {"Ba": 21.9, "Zr": 10.2, "O": 13.4}}, "structure": {"cell": {"a": 6.479, "c": 27.197}, "sites": [["Ba", "6c", 0, 0, 0.3337], ["Zr", "3a", 0, 0, 0], ["Zr", "18f", 0.0021, 0.3689, 0.8837], ["O", "6c", 0, 0, 0.2342], ["O", "6c", 0, 0, 0.4315], ["O", "18f", 0.0054, 0.2693, 0.9551], ["O", "18f", 0.0132, 0.2889, 0.1374]], "relaxed_in": "r²SCAN", "starting_structure": "a calculated one from the Materials Project"}, "ground_state": {"method": "r²SCAN", "program": "our DFT code", "energy_above_hull_meV_per_atom": 34, "magnetic_order": "none"}, "run_times": {"this_property": ["Our DFT code, r²SCAN single point with Bader charges (25 atoms, 196 k-points): 15 s on 16 vCPUs (AMD EPYC)."]}}